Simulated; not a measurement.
{"formula": "VNiPd2", "space_group": "I4/mmm", "property": "relaxed structure and formation energy", "method": {"name": "r²SCAN", "program": "dft", "known_error": "On magnetic metals in our tests, it missed measured formation enthalpies by 0.08 eV per atom and volumes by 2% on average. Its competing phases and elements may have used any of our builds. Put on one zero, their energies agreed within 0.13 meV per atom in nine of ten, but about one magnetic run in fifty ended in another state."}, "notes": ["A learned potential took the relaxation's first steps, and DFT finished it. No distortion of lower symmetry was looked for, except any that an order of spins or orbitals brings, so the crystal may be unstable against one.", "The hull is built from a list of measured and predicted phases of these elements, in the same method. Most of those were relaxed by a learned potential and then loosely by DFT, which in a few left the potential's cell as it was.", "In our tests the cohesive energies of 22 transition metals missed by 0.4 eV per atom on average, and a compound carries its elements' errors in proportion.", "The states at the Fermi level are averaged over about 0.1 eV.", "The formation energy is relative to bcc V, ferromagnetic fcc Ni and fcc Pd (ferromagnetic in r²SCAN, unlike the real metal; the moments lower that metal by about 10 meV per Pd atom).", "Our list of phases has no other structure of this formula, so none was compared.", "r²SCAN can give a metal moments that are too large, or that the real one lacks, and can choose the wrong order."], "values": {"formation_energy_eV_per_atom": -0.205, "energy_above_hull_meV_per_atom": 54, "cohesive_energy_eV_per_atom": 4.59, "band_gap_eV": 0.0, "states_at_fermi_level_per_eV_per_atom": 0.8, "unenhanced_sommerfeld_coefficient_mJ_per_K2_per_mol_of_atoms": 1.9, "density_g_per_cm3": 10.03, "volume_Å3_per_atom": 13.34, "magnetic_order": "antiferromagnetic", "kind_of_order_is_decided_in_this_method": true, "net_moment_μB_per_formula_unit": 0.0, "dimensions_of_bonding": 3, "is_polar": false, "nearest_neighbours_Å": {"Ni–Pd": 2.66, "V–Pd": 2.66}, "neighbours": {"V": "8 Pd at 2.66 Å and 4 Ni at 2.67 Å [cuboctahedron]", "Ni": "8 Pd at 2.66 Å and 4 V at 2.67 Å [cuboctahedron]", "Pd": "4 V at 2.66 Å, 4 Ni at 2.66 Å and 4 Pd at 2.67 Å [cuboctahedron]"}, "shortest_distances_of_other_pairs_Å": {"V–V": 3.77, "Ni–Ni": 3.77}, "lowest_mixture_of_other_formulas": [{"formula": "VPd3", "space_group": "I4/mmm", "share_of_atoms": 0.667, "formation_energy_eV_per_atom": -0.278, "structure_is_from": "the Materials Project"}, {"formula": "VNi3", "space_group": "I4/mmm", "share_of_atoms": 0.333, "formation_energy_eV_per_atom": -0.223, "structure_is_from": "the Materials Project"}], "energy_above_that_mixture_meV_per_atom": 54}, "structure": {"cell": {"a": 3.771, "c": 7.507}, "sites": [["V", "2a", 0, 0, 0], ["Ni", "2b", 0, 0, 0.5], ["Pd", "4d", 0, 0.5, 0.25]], "relaxed_in": "r²SCAN", "before_relaxation": {"source": "a calculated one from the Alexandria database", "space_group": "Cmcm", "cell": {"a": 7.515, "b": 5.404, "c": 5.376}, "sites": [["V", "4c", 0, 0.2313, 0.25], ["Ni", "4c", 0, 0.7714, 0.25], ["Pd", "8e", 0.2603, 0, 0]]}}, "notes_on_the_results": {"notes": ["The crystal's relaxation began in space group Cmcm with 8 atoms in the primitive cell, and ended within 0.03 Å of the higher symmetry of space group I4/mmm."]}, "run_times": {"relaxation_and_ground_state": ["The learned potential PET-OMat, first guess at the structure, which DFT may not use (8 atoms): 8 s on 4 vCPUs (Intel Xeon).", "r²SCAN single point, 6 runs (8 atoms): from 10 s (320 k-points, light settings) to 22 s (320 k-points, spin-polarised, light settings) on 4 vCPUs (AMD EPYC), summing to 97 s.", "r²SCAN single point, 8 runs (spin-polarised): from 12 s (16 atoms, 150 k-points, light settings) to 31 s (32 atoms, 80 k-points, light settings) on 16 vCPUs, summing to 2.4 min.", "r²SCAN relaxation, 7 runs: from 9 s (8 atoms, 384 k-points, 5 steps) to 72 s (16 atoms, 192 k-points, spin-polarised, 6 steps) on 16 vCPUs (AMD EPYC), summing to 3.8 min.", "r²SCAN single point with band energies (8 atoms, 810 k-points, bands at 331 k-points, spin-polarised): 24 s on 16 vCPUs (AMD EPYC).", "Together these used 1.9 vCPU-hours."]}}